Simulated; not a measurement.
{"formula": "RbSH", "space_group": "P2_1/m", "property": "lattice thermal conductivity", "of": {"temperature_K": 300}, "method": {"name": "the phonons' Boltzmann equation with three-phonon, four-phonon and isotope scattering, and wave-like tunnelling between branches, on forces from r²SCAN+rVV10", "program": "The DFT code, phono3py 4.13 and FourPhonon 1.3, with our own scripts for the force constants", "known_error": "In our tests near 300 K, some in PBEsol, crystals that were too anharmonic for this method or had imaginary modes came out at 0.3 to 4 times the measured value."}, "notes": ["The crystal is taken as perfectly ordered, and any mixing of its elements on one kind of site, as in a solid solution, would usually lower the conductivity, and greatly if their masses differ widely.", "Wavevectors q are in the reciprocal axes of the conventional cell.", "The remaining notes are on the crystal's structure and ground state.", "A real form can lie above another if it is made at high pressure or temperature. DFT can also misrank two forms, as r²SCAN puts rutile above anatase, and hcp Co above bcc.", "The gap in r²SCAN+rVV10 is typically 20 to 30% too narrow, by our tests."], "caution": "Some of these results are doubtful; see the notes after them.", "values": {"conductivity_W_per_m_K": null}, "structure": {"cell": {"a": 4.498, "b": 5.12, "c": 6.825, "beta": 102.24}, "sites": [["Rb", "2e", 0.2329, 0.25, 0.2619], ["H", "2e", 0.5278, 0.25, 0.8985], ["S", "2e", 0.2644, 0.25, 0.761]], "relaxed_in": "r²SCAN+rVV10", "starting_structure": "a calculated one from the Materials Project"}, "ground_state": {"method": "r²SCAN+rVV10", "program": "dft", "energy_above_hull_meV_per_atom": 13, "magnetic_order": "none"}, "notes_on_the_results": {"notes": ["The conductivity isn't settled, since in displacements as large as thermal motion's at 300 K the cubic forces are 33.2% of the harmonic ones, and we trust force constants of the lattice at rest only up to 30%. The fitted force constants give no imaginary phonon.", "Its phonons' widths are on average 51.8% of their frequencies, counting none as over 100%, where we trust this perturbation theory only up to 8%. Without four-phonon scattering, whose calculated rates are unsure once they are so high, the mean width would be 10.9%. The solution itself came to 1.30 W/(m K), as a mean over directions. That and the figures below may be far off, and count as no values. In our tests, crystals that were too anharmonic mostly came out at 0.4 to 0.9 times their measured conductivities, but CuI at 4 times. The force constants were fitted to the forces in 244 randomly displaced supercells, with Born charges found by perturbation theory with r²SCAN.", "By direction, the solution came to 1.89 W/(m K) along a, 0.36 along b and 1.08 along c, and its principal values are 0.36, 0.36 and 3.18. The lowest lies 30° from c.", "The heat capacity is 1.34 MJ/(m³ K). In displacements as large as classical thermal motion's, the cubic forces are 33% of the harmonic ones. The strongest bonds set that figure, which says little of a loosely held atom. Over all the modes, most of which carry little heat, the phonons' widths are on average 51.8% of their frequencies, and would be 10.9% without four-phonon scattering. Four-phonon collisions make 73% of the scattering of those that carry the heat.", "Half of the heat is carried by phonons below 41 cm⁻¹, and nine tenths below 73, in a spectrum that reaches 2647 and whose widest gap runs from 417 to 2642. Half is carried by free paths of over 1.6 nm, in modes that hold 3.2% of the heat capacity. Half is carried by phonons that are faster than 2.0 km/s, and half by those that live longer than 0.77 ps. These medians follow whichever modes still carry the heat, so more scattering can raise them. Those figures are of the mean over directions. In the worst one, half of the heat is carried by modes that hold 1.9% of the heat capacity, and the carriers' velocities have a median component that way of 1.5 km/s, and their lifetimes a median of 0.76 ps. In the best, those are 1.4%, 1.4 km/s and 1.0 ps.", "By frequency, in steps of 20 cm⁻¹ from zero, the shares of the heat are 17, 31, 33, 13, 1 and 1%, with 4% above 120. By branch, counted from the lowest at each wavevector, the first 6 carry 25, 24, 23, 9, 9 and 4%, and the other 12 together 5%.", "These are the 8 modes with the largest shares of the heat on this mesh of 2,145 wavevectors, each with its number of equivalent wavevectors, its frequency, speed and lifetime, and their joint share: branch 3 at q = (1/15, 0, 0), ×2, 14 cm⁻¹, 2.8 km/s, 12 ps, 2.0%; branch 3 at q = (1/15, 1/13, 0), ×4, 27 cm⁻¹, 3.8 km/s, 3.0 ps, 1.5%; branch 3 at q = (1/15, 0, −1/11), ×2, 19 cm⁻¹, 3.4 km/s, 5.2 ps, 1.2%; branch 3 at q = (1/15, 1/13, −1/11), ×4, 28 cm⁻¹, 3.6 km/s, 2.7 ps, 1.2%; branch 3 at q = (1/15, 0, 1/11), ×2, 20 cm⁻¹, 3.3 km/s, 6.4 ps, 1.1%; branch 3 at q = (0, 1/13, 0), ×2, 17 cm⁻¹, 3.3 km/s, 4.5 ps, 1.0%; branch 3 at q = (0, 0, 1/11), ×2, 17 cm⁻¹, 3.8 km/s, 3.4 ps, 0.9%; branch 1 at q = (1/15, 0, 0), ×2, 6 cm⁻¹, 1.3 km/s, 17 ps, 0.7%. The modes nearest Γ also stand for the longer waves that the mesh misses, so their shares, and those of the lowest frequencies, depend on the mesh. The four-phonon rates are sampled at random, so the lifetime and share of a mode that is scattered mostly that way can be far off.", "It would be 81% higher without four-phonon scattering, the same with one isotope of each element, and the same by relaxation times. Tunnelling between modes gives 83% of it, or 1.1 W/(m K), which is left out of the shares of the heat above. In grains of 100 nm, whose walls scatter every phonon, it is 1.29 W/(m K), or 99% as much. That includes 1.1 W/(m K) of tunnelling, which was calculated again with the walls' scattering added to the modes' widths. Of the heat in those grains, tunnelling aside, half is carried below 41 cm⁻¹ and nine tenths below 74, and the lowest three branches carry 71%. With tunnelling, the conductivity within such a grain is 1.88 W/(m K) along a, 0.36 along b and 1.07 along c. Tunnelling isn't calculated again for the mean values without four-phonon scattering and with one isotope of each element, but is held at 1.1 W/(m K).", "By the fitted force constants, the lowest optical mode at Γ is 35 cm⁻¹, moving the atoms mostly along b, with 73% of its kinetic energy on Rb and 26% on S; and the lowest mode of the waves that double the cell, at q = (0, 0, 1/2), is 17 cm⁻¹, moving the atoms mostly along b, with 75% of its kinetic energy on Rb and 23% on S. Under 40 cm⁻¹ the fit can be off by tens of cm⁻¹, and can hide a weak instability. A mode can be low because its atoms are heavy, so these shares needn't show which atom is held most loosely.", "At 300 K its phonons are strongly damped. Heat then also shifts their frequencies, which is left out, and can change the value by a third or more. The widths and the four-phonon share may be too high, and the conductivity too low, since the crystal has stiff bonds, with phonons up to 2647 cm⁻¹, and where such bonds swing, as in a molecular ion, this method can overstate four-phonon scattering. Hydrogen's zero-point motion is large, and its effect on the force constants is left out. In our test, r²SCAN gave LiH 1.5 times its measured conductivity, and NaH 3 times a pressed pellet's.", "In its harmonic spectrum, by frozen waves, a mode at Γ or on the zone's boundary is too soft, beside the calculation's noise, to be sure of its frequency or that it's real.", "The remaining notes are on the crystal's structure and ground state.", "The crystal lies 13 meV per atom above another structure of this formula, one built by analogy with a form of CsHS, in space group I4/m."]}, "run_times": {"this_property": ["Drawing of randomly displaced supercells: 1 s on 4 vCPUs (AMD EPYC).", "r²SCAN+rVV10 single point, 106 runs: from 5 s (30 atoms, 2×2×2 k-mesh) to 13 s (30 atoms, 3×3×3 k-mesh) on 16 vCPUs (AMD EPYC), summing to 12 min.", "r²SCAN+rVV10 single point, 142 runs: from 5 s (18 atoms, 16 k-points) to 16 s (24 atoms, 12 k-points) on 4 vCPUs (AMD EPYC), summing to 25 min.", "r²SCAN DFPT permittivity and Born charges with their ground state (6 atoms, 60 k-points, further k-points of its own for the field's response): 10 s on 16 vCPUs (AMD EPYC).", "phono3py and FourPhonon, phonon Boltzmann transport with three-phonon scattering and randomly sampled four-phonon processes, after a fit of force constants to given forces (6 atoms, 2,145 three-phonon q-points): 5.9 min on 16 vCPUs (AMD EPYC).", "Together these used 6.6 vCPU-hours."]}}